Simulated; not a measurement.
{"formula": "ScTiRu2", "space_group": "P4/mmm", "property": "plasma frequency and Fermi velocity", "method": {"name": "r²SCAN", "program": "The DFT code and BoltzTraP2 26.3.1", "known_error": "In our tests on 28 metals, its plasma frequencies missed the measured ones by 13% in the median and were mostly too high, most of all in the magnets Fe and FeSn, at 1.7 and 2.6 times the measured."}, "notes": ["BoltzTraP2 interpolated the bands from 315 irreducible k-points. The sums over the Fermi surface are at 300 K, without spin–orbit coupling. The plasma frequency is Drude's, unscreened. All electrons are taken to have one mean free path λ, which isn't calculated. Correlations that make electrons heavier are left out."], "structure": {"cell": {"a": 4.423, "c": 3.118}, "sites": [["Sc", "1a", 0, 0, 0], ["Ti", "1c", 0.5, 0.5, 0], ["Ru", "2e", 0, 0.5, 0.5]], "relaxed_in": "r²SCAN", "starting_structure": "a calculated one from the Alexandria database"}, "values": {"plasma_frequency_eV": 6.17, "rms_fermi_velocity_1e5_m_per_s": 7.18, "resistivity_times_mean_free_path_1e-16_ohm_m2": 9.85, "lowest_plasma_frequency_eV": 6.01, "highest_plasma_frequency_eV": 6.48, "resistivity_times_mean_free_path_along_best_axis_1e-16_ohm_m2": 8.93, "resistivity_times_mean_free_path_along_worst_axis_1e-16_ohm_m2": 10.4}, "ground_state": {"method": "r²SCAN", "program": "dft", "energy_above_hull_meV_per_atom": 28, "magnetic_order": "none"}, "notes_on_the_results": {"notes": ["The plasma frequency is 6.01 eV in the ab plane and 6.48 along c, with a root mean square of 6.17. On their own k-mesh, these sums have 0.43 states per eV and atom at the Fermi level.", "The resistivity times λ is 10.4 × 10⁻¹⁶ Ω m² in the ab plane and 8.93 along c, with a harmonic mean of 9.85.", "The remaining notes are on the crystal's structure and ground state.", "The crystal lies 28 meV per atom above another structure of this formula, one from OQMD in space group P4/mmm too but with its atoms arranged differently."]}, "run_times": {"this_property": ["r²SCAN single point with band energies, 3 runs (4 atoms, 700 k-points): from 8 s (bands at 320 k-points) to 12 s (bands at 315 k-points) on 4 vCPUs, summing to 30 s.", "BoltzTraP2, band interpolation and Boltzmann transport, 2 runs (4 atoms, 5 bands): 10 s (125 irreducible k-points) and 10 s (315 irreducible k-points) on 4 vCPUs (AMD EPYC).", "Together these used 3.3 vCPU-minutes."]}}